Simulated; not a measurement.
{"formula": "CdSnAsP", "space_group": "I2_12_12_1", "property": "second-order optical susceptibility", "method": {"name": "r²SCAN perturbation theory to third order, for the electrons at low frequency with the ions held, on the structure from r²SCAN+rVV10", "program": "The DFT code, with our own scripts for the figures over directions", "known_error": "The error of these figures isn't known, since our tests against measurement counted no such run."}, "notes": ["The response has local fields but no excitons, and keeps r²SCAN's own gap, which is about 0.4 eV on its k-mesh, though a mesh can miss the band edges.", "A direction in square brackets is a lattice vector's.", "The values leave out spin–orbit coupling."], "caution": "Some of these results are doubtful; see the notes after them.", "structure": {"cell": {"a": 5.97, "b": 6.038, "c": 11.778}, "sites": [["Cd", "4c", 0, 0.25, 0.1158], ["Sn", "4c", 0, 0.25, 0.6238], ["As", "4a", 0.2478, 0, 0.25], ["P", "4b", 0.25, 0.5122, 0]], "relaxed_in": "r²SCAN+rVV10", "starting_structure": "a calculated one, made by putting other elements into a structure from the Materials Project or the Crystallography Open Database and relaxing it with the learned potential PET-OMat"}, "values": {"powder_d_pm_per_V": null, "largest_d_with_pump_and_harmonic_polarised_alike_pm_per_V": null}, "ground_state": {"method": "r²SCAN+rVV10", "program": "dft", "energy_above_hull_meV_per_atom": 4, "magnetic_order": "none"}, "notes_on_the_results": {"notes": ["This run failed a check, so its figures are only in these notes, as calculated, and aren't given as values. In r²SCAN+rVV10 the least direct gap is only 0.39 eV, which is too small for us to rely on a response of third order.", "d = χ⁽²⁾/2 in pm/V, with x, y and z along a, b and c: d₁₄ = −235, and symmetry gives the rest.", "Kurtz and Perry's root mean square over orientations, as for a powder, is 199 pm/V. With the pump and its harmonic polarised alike, d reaches 272 pm/V, along [221].", "The electrons' refractive index at low frequency is 3.498 for light polarised along a, 3.481 along b and 3.563 along c. Miller's ratio, the powder's d over the cube of the mean susceptibility of 11.4, is 0.136 pm/V.", "The k-points, the basis and the real-space grids leave an error of up to about 18% of the largest entry of χ⁽²⁾. That is the program's own bound, whose part from the k-points was 2 to 25 times the true error in our tests.", "The remaining notes are on the crystal's structure and ground state.", "In r²SCAN+rVV10, a gap as narrow as this crystal's is often half the real one, or less."]}, "run_times": {"this_property": ["r²SCAN DFPT Raman tensors and χ⁽²⁾ with their ground state, 2 runs (8 atoms, 1,200-point k-mesh for the field's response in a reduced basis): 52 min (4×4×4 k-mesh) and 71 min (5×5×5 k-mesh) on 32 vCPUs (AMD EPYC)."]}}